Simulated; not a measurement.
{"film": "amorphous In–Ga–Zn oxide (In:Ga:Zn = 1:4:1)", "defect": "none", "method": "Plane-wave PAW DFT in VASP 6.6.1, with the potentials In_d, Ga_d_GW, Zn, O and H, at 450 eV, in a periodic amorphous cell of about 72 metal atoms, made self-consistent at the one k-point (¼, ¼, ¼). Each run begins with a rough one in PBEsol, which in a charged cell gives a BRMIX warning, as it starts from neutral atoms. Every run is a single point at a structure that r²SCAN relaxed in our DFT code, in a cell that a learned potential had quenched. r²SCAN and LAK are meta-GGAs, and HSE06 is a screened hybrid. A shift is a core electron's binding energy, as XPS sees it, less its element's mean in the perfect cell. An initial-state shift has no hole, and is that of the depth of r²SCAN's 1s level, for the metals too. A shift with the hole comes from the cost in total energy of taking an electron from one atom's O 1s, In 3d, Ga 2p or Zn 2p shell and out of the cell, while the valence electrons relax, without spin, and the atoms and the other core electrons are held. That cost less the 1s level's depth is set against its mean over eight O, or two atoms of that metal, drawn at random from the perfect cell, and the difference is added to the initial-state shift. So a cell's drawn atoms of one element have the same mean shift in every method, and the methods' agreement on the metals is partly by construction. The crystals were relaxed in r²SCAN in VASP, and then run likewise. In, Ga and Zn count as bonded to O within 2.65, 2.35 and 2.5 Å, and to H within 2.45, 2.2 and 2.25, and H to O within 1.3.", "film's_making": "The film is modelled by 8 cubic, periodic and stoichiometric cells of 174 atoms, with no surface and no hydrogen of their own. A learned potential cooled each from a melt, at 10 K/ps from 1,900 to 700 K, at no pressure. r²SCAN relaxed the cells to zero pressure, though a cube keeps a shear stress of about 1 GPa, and aged them: it put a vacancy (neutral, and +2) or a proton at each O, or a hydride beside each metal atom, relaxed, undid that and relaxed again, and kept any form that was over 0.04 eV lower with no O–O or metal–metal bond. A wider search can still find lower ones. A sputtered or ALD film isn't made so, and its structure may differ.", "known_errors": "An initial-state shift can have the wrong sign beside a defect: in our first 450 or so defects, r²SCAN's hole added 0.4 to 1.0 eV at a hydroxyl, and took 0.3 to 1.0 eV from a metal with trapped electrons, 0.2 ± 0.1 from a hydride's metal and 0.1 ± 0.2 from an O beside a vacancy. Beside a charged defect that was alone, with no free carriers, the shifts would be roughly 0.2 eV higher for each positive charge and lower for each negative one, which can be 100% of them, and that isn't added. The few drawn atoms leave the zero of the shifts with a hole unsure by about 0.04 eV, or 8% of a shift of 0.5 eV. In five defects' cells, a cutoff of 600 eV or four k-points moved r²SCAN's shifts by at most 0.01 eV, or 2% of their mean size. Between gases, such shifts were within about 5% of those of PySCF with all electrons, though each metal had only two or three gases. No larger cell was tried, and no second code has repeated a film.", "lab_check": "Against hydroxyls' measured O 1s shifts in eight crystalline hydroxides and oxyhydroxides, r²SCAN's were 14% (0.16 eV) off on average, mostly too small, which passes our bar of 25%. LAK's and HSE06's were 12% off. In amorphous InGaZnO₄, ZnGa₂O₄ and ZnAl₂O₄, seven separations of O 1s from a metal's line, less the same in that metal's own oxide, were 92% (0.23 eV) off in r²SCAN, which misses that bar, though the sources themselves scatter by 0.1 to 0.3 eV. The shifts of metal–metal bonds in GaSe and InSe had the right sign and were 33% too small, but are too few for a test. No shift at a vacancy or a hydride was checked.", "series": "XPS shifts: perfect cells of amorphous In–Ga–Zn oxide (In:Ga:Zn = 1:4:1)", "cell": {"name": "cell 3", "atoms": "In12 Ga48 Zn12 O102", "side_Å": 12.95, "film's_density_g/cm³": 5.53}, "atoms": [{"line": "In 3d of atom 6", "neighbours": "O at 2.04, 2.10, 2.11, 2.12 and 2.22 Å; nearest metal Ga at 3.09 Å", "initial-state_shift_in_r²SCAN_eV": -0.01, "shift_with_the_hole_eV": {"r²SCAN": -0.03, "LAK": -0.01, "HSE06": -0.02}}, {"line": "In 3d of atom 8", "neighbours": "O at 2.03, 2.06, 2.08, 2.11 and 2.36 Å; nearest metal Ga at 3.05 Å", "initial-state_shift_in_r²SCAN_eV": -0.44, "shift_with_the_hole_eV": {"r²SCAN": -0.43, "LAK": -0.45, "HSE06": -0.43}}, {"line": "Ga 2p of atom 12", "neighbours": "O at 1.83, 1.84, 1.85 and 1.89 Å; nearest metal Zn at 3.24 Å", "initial-state_shift_in_r²SCAN_eV": -0.04, "shift_with_the_hole_eV": {"r²SCAN": -0.03, "LAK": -0.03, "HSE06": -0.01}}, {"line": "Ga 2p of atom 31", "neighbours": "O at 1.82, 1.83, 1.85 and 1.86 Å; nearest metal Ga at 3.05 Å", "initial-state_shift_in_r²SCAN_eV": -0.11, "shift_with_the_hole_eV": {"r²SCAN": -0.12, "LAK": -0.12, "HSE06": -0.14}}, {"line": "Zn 2p of atom 66", "neighbours": "O at 2.00, 2.01, 2.03, 2.08 and 2.31 Å; nearest metal Zn at 2.88 Å", "initial-state_shift_in_r²SCAN_eV": 0.04, "shift_with_the_hole_eV": {"r²SCAN": 0.08, "LAK": 0.12, "HSE06": 0.08}}, {"line": "Zn 2p of atom 69", "neighbours": "O at 1.88, 1.97, 1.98 and 2.10 Å; nearest metal Ga at 2.86 Å", "initial-state_shift_in_r²SCAN_eV": -0.06, "shift_with_the_hole_eV": {"r²SCAN": -0.1, "LAK": -0.13, "HSE06": -0.1}}, {"line": "O 1s of atom 74", "neighbours_(and_how_many_O_each_metal_has)": "Ga at 1.81 Å (4 O), Zn at 1.94 Å (4 O), In at 2.01 Å (5 O)", "initial-state_shift_in_r²SCAN_eV": -0.54, "shift_with_the_hole_eV": {"r²SCAN": -0.49, "LAK": -0.5, "HSE06": -0.51}}, {"line": "O 1s of atom 87", "neighbours_(and_how_many_O_each_metal_has)": "Ga at 1.88 Å (5 O), Zn at 1.95 Å (4 O), Zn at 2.00 Å (4 O), In at 2.42 Å (6 O)", "initial-state_shift_in_r²SCAN_eV": -0.37, "shift_with_the_hole_eV": {"r²SCAN": -0.52, "LAK": -0.54, "HSE06": -0.53}}, {"line": "O 1s of atom 112", "neighbours_(and_how_many_O_each_metal_has)": "Ga at 1.86 Å (4 O), Ga at 1.91 Å (5 O), In at 2.17 Å (5 O)", "initial-state_shift_in_r²SCAN_eV": -0.28, "shift_with_the_hole_eV": {"r²SCAN": -0.37, "LAK": -0.36, "HSE06": -0.37}}, {"line": "O 1s of atom 116", "neighbours_(and_how_many_O_each_metal_has)": "Ga at 1.84 Å (5 O), Ga at 1.89 Å (5 O), Ga at 2.01 Å (6 O)", "initial-state_shift_in_r²SCAN_eV": -0.51, "shift_with_the_hole_eV": {"r²SCAN": -0.41, "LAK": -0.41, "HSE06": -0.41}}, {"line": "O 1s of atom 124", "neighbours_(and_how_many_O_each_metal_has)": "Ga at 1.85 Å (4 O), Ga at 1.98 Å (5 O), In at 2.20 Å (6 O), Zn at 2.24 Å (5 O)", "initial-state_shift_in_r²SCAN_eV": 0.56, "shift_with_the_hole_eV": {"r²SCAN": 0.46, "LAK": 0.47, "HSE06": 0.48}}, {"line": "O 1s of atom 160", "neighbours_(and_how_many_O_each_metal_has)": "Ga at 1.81 Å (4 O), Ga at 1.82 Å (4 O), Zn at 2.03 Å (5 O)", "initial-state_shift_in_r²SCAN_eV": 0.04, "shift_with_the_hole_eV": {"r²SCAN": 0.17, "LAK": 0.16, "HSE06": 0.18}}, {"line": "O 1s of atom 172", "neighbours_(and_how_many_O_each_metal_has)": "Ga at 1.84 Å (4 O), Ga at 1.96 Å (5 O), In at 2.11 Å (5 O)", "initial-state_shift_in_r²SCAN_eV": -0.35, "shift_with_the_hole_eV": {"r²SCAN": -0.36, "LAK": -0.36, "HSE06": -0.37}}, {"line": "O 1s of atom 173", "neighbours_(and_how_many_O_each_metal_has)": "Ga at 1.84 Å (4 O), Ga at 1.87 Å (4 O), Ga at 2.04 Å (6 O)", "initial-state_shift_in_r²SCAN_eV": -0.09, "shift_with_the_hole_eV": {"r²SCAN": -0.02, "LAK": 0.0, "HSE06": -0.01}}], "initial-state_shifts_of_all_its_atoms_in_r²SCAN_eV": {"In": {"atoms": 12, "standard_deviation": 0.25, "least": -0.44, "most": 0.37, "mean_by_neighbours,_where_three_or_more_have_them": {"the 8 with 5 O": 0.02, "the 4 with 6 O": -0.04}}, "Ga": {"atoms": 48, "standard_deviation": 0.18, "least": -0.54, "most": 0.4, "mean_by_neighbours,_where_three_or_more_have_them": {"the 31 with 4 O": 0.04, "the 16 with 5 O": -0.04}}, "Zn": {"atoms": 12, "standard_deviation": 0.28, "least": -0.52, "most": 0.5, "mean_by_neighbours,_where_three_or_more_have_them": {"the 9 with 4 O": 0.04, "the 3 with 5 O": -0.13}}, "O": {"atoms": 102, "standard_deviation": 0.29, "least": -0.62, "most": 0.74, "mean_by_neighbours,_where_three_or_more_have_them": {"the 17 with Ga2Zn": 0.03, "the 23 with Ga3": 0.05, "the 3 with Ga3Zn": 0.31, "the 3 with GaZn2": -0.27, "the 5 with In2Ga": -0.21, "the 3 with In2Ga2": -0.04, "the 27 with InGa2": 0.0, "the 4 with InGa2Zn": 0.33, "the 7 with InGaZn": -0.24, "the 3 with InGaZn2": -0.14}}}, "mean_binding_energy_of_O_1s_less_a_metal_line's,_less_the_same_in_its_crystalline_oxide_eV": {"In 3d, against In₂O₃": {"r²SCAN": 0.21, "LAK": 0.25, "HSE06": 0.18}, "Ga 2p, against β-Ga₂O₃": {"r²SCAN": -0.13, "LAK": -0.09, "HSE06": -0.14}, "Zn 2p, against ZnO": {"r²SCAN": -0.22, "LAK": -0.2, "HSE06": -0.18}}, "mean_seconds_for_one_hole_on_16_vCPUs,_with_the_last_two_starting_from_r²SCAN's_orbitals": {"the start in PBEsol": 290, "r²SCAN": 439, "LAK": 428, "HSE06": 2842}, "run_times": ["r²SCAN ground state, with core levels and field gradients, in VASP (174 atoms): 761 s on 16 vCPUs (AMD EPYC).", "single points with a core hole in r²SCAN, then LAK, then HSE06, in VASP, 14 runs (174 atoms): 2,811 to 5,388 s each on 16 vCPUs (AMD EPYC, Intel Xeon).", "LAK ground state, with core levels and field gradients, in VASP (174 atoms): 938 s on 16 vCPUs (AMD EPYC).", "HSE06 ground state, with core levels and field gradients, in VASP (174 atoms): 3,878 s on 16 vCPUs (AMD EPYC)."]}